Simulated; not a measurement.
{"formula": "KNaCuBr3", "space_group": "P2_1/m", "property": "electric field gradients and quadrupole couplings", "method": {"name": "r²SCAN+rVV10", "program": "dft", "known_error": "In our tests on 74 crystals, 83 quadrupole couplings of various elements lay typically 10% from the measured ones, and within 25% four times in five, though small ones can be far off."}, "notes": ["The gradients are for atoms at rest. Vzz is the tensor's principal value of largest size. A coupling is the size of eQVzz/h, for the isotope's tabulated quadrupole moment Q (Stone, IAEA, INDC(NDS)-0833, 2021). A site's number counts its element's sites in the structure's order.", "The remaining notes are on the crystal's structure and ground state.", "r²SCAN binds monovalent Cu in halides too weakly against divalent Cu and the metal, by 0.3 to 0.5 eV for each Cu atom in our tests against measurement. So it makes the real CuCl, CuBr and CuI unstable, and halides with less Cu too stable.", "r²SCAN+rVV10 puts Cu's and Ag's filled d levels too high, so such a compound's gap is typically 1 to 2 eV too narrow, and can close."], "caution": "Some of these results are doubtful; see the notes after them.", "values": {"sites": {"K": {"Vzz_1e21_V_per_m2": 1.16, "asymmetry": 0.99, "isotope": "39K", "quadrupole_coupling_size_MHz": 1.69, "highest_NQR_line_MHz": 0.974}, "Na": {"Vzz_1e21_V_per_m2": 0.165, "asymmetry": 0.3, "isotope": "23Na", "quadrupole_coupling_size_MHz": 0.415, "highest_NQR_line_MHz": 0.211}, "Cu": {"Vzz_1e21_V_per_m2": -1.96, "asymmetry": 0.36, "Vzz_axis": "towards a neighbouring Br", "isotope": "63Cu", "quadrupole_coupling_size_MHz": 10.4, "highest_NQR_line_MHz": 5.32}, "Br1": {"Vzz_1e21_V_per_m2": 13.4, "asymmetry": 0.15, "isotope": "79Br", "quadrupole_coupling_size_MHz": 100.0, "highest_NQR_line_MHz": 50.2}, "Br2": {"Vzz_1e21_V_per_m2": 2.37, "asymmetry": 0.16, "isotope": "79Br", "quadrupole_coupling_size_MHz": 17.7, "highest_NQR_line_MHz": 8.9}, "Br3": {"Vzz_1e21_V_per_m2": -17.7, "asymmetry": 0.44, "isotope": "79Br", "quadrupole_coupling_size_MHz": 132, "highest_NQR_line_MHz": 68.1}}}, "structure": {"cell": {"a": 8.984, "b": 4.104, "c": 9.295, "beta": 104.58}, "sites": [["K", "2e", 0.1924, 0.25, 0.2259], ["Na", "2e", 0.656, 0.25, 0.1402], ["Cu", "2e", 0.0659, 0.25, 0.5789], ["Br", "2e", 0.1033, 0.25, 0.8503], ["Br", "2e", 0.5536, 0.25, 0.8206], ["Br", "2e", 0.7875, 0.25, 0.4739]], "relaxed_in": "r²SCAN+rVV10", "starting_structure": "a calculated one from the Alexandria database"}, "ground_state": {"method": "r²SCAN+rVV10", "program": "dft", "energy_above_hull_meV_per_atom": 28, "magnetic_order": "none"}, "notes_on_the_results": {"notes": ["By Löwdin's projections, Cu's d orbitals hold 9.90 electrons, and dxy + dx²−y² − (dxz + dyz)/2 − dz² is −0.02, with z along the axis of Vzz. These counts move charge from anions to cations, so they compare only between sites with like neighbours, and to about 0.03 electron. A positive imbalance makes Vzz more positive, but uneven p orbitals, which aren't counted, often outweigh it.", "Where the asymmetry is near 1, Vzz's sign and axis say little."]}, "run_times": {"this_property": ["r²SCAN+rVV10 single point with electric field gradients (12 atoms, 120 k-points): 13 s on 16 vCPUs (Intel Xeon).", "r²SCAN+rVV10 single point (12 atoms, 120 k-points): 14 s on 16 vCPUs (Intel Xeon).", "Together these used 7.2 vCPU-minutes."]}}